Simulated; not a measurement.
{"formula": "Sc8N5", "space_group": "R-3m", "property": "orbital make-up of the electronic states", "method": {"name": "r²SCAN, with Löwdin's projections of the states", "program": "our DFT code", "known_error": "In our tests on 61 crystals, our DFT code and VASP agreed within 0.05 eV on a centre and 1 point on a share nine times in ten, but another choice of orbitals often changes a share by 10 to 60% of itself, and typically moves a centre by 0.1 eV, or by 0.3 for an early metal's d and 0.7 for a metal's p."}, "notes": ["Our DFT code projects the states on free atoms' orbitals, made orthogonal by Löwdin's method, and our own script averages over energy, so counts and shares are approximate.", "A shell's centre is the mean energy of the middle 80% of its filled states, over all its element's atoms, and its marks are the means around their 10% and 90% points. Its count includes its share of the bonds, so a formally empty shell has one too.", "What a shell has below the lowest energy that is counted, as in the 2s bands of N, O and F, is left out, so its count can be short.", "Energies are from the Fermi level, and states are counted down to −12 eV. A shell may have gaps between its marks, so its centre is a mean and needn't be a level. Weight in a distant band can pull a mark far out, and the centre too.", "Densities of states are of both spins, and are converged to about 5%, except beside narrow peaks and in dips. Those at the Fermi level are averaged over about 0.1 eV, so beside a steep edge they take in its tail.", "The rest of the states lies in shells that aren't named, such as most elements' outer s, or in no orbital, as between the atoms. Most metals' empty p shells aren't projected on, so their neighbours' counts and shares take in part of that weight.", "The d shell of Sc is wide enough to take in part of the neighbours' states, so its weight in the filled states and at the Fermi level can be too high."], "structure": {"cell": {"a": 3.213, "c": 63.502}, "sites": [["Sc", "6c", 0, 0, 0.0593], ["Sc", "6c", 0, 0, 0.1895], ["Sc", "6c", 0, 0, 0.3137], ["Sc", "6c", 0, 0, 0.4388], ["N", "3a", 0, 0, 0], ["N", "6c", 0, 0, 0.1247], ["N", "6c", 0, 0, 0.3751]], "relaxed_in": "r²SCAN", "starting_structure": "a calculated one, made by putting other elements into a structure from the Materials Project or the Crystallography Open Database and relaxing it with the learned potential PET-OMat"}, "values": {"filled_shells": {"Sc 3d": {"electrons_per_atom": 1.6, "centre_eV": -2.66, "lower_mark_eV": -5.1, "upper_mark_eV": -0.3}, "N 2p": {"electrons_per_atom": 4.2, "centre_eV": -4.27, "lower_mark_eV": -5.4, "upper_mark_eV": -3.3}}, "states_at_the_fermi_level_per_eV_per_atom": 0.48, "mean_states_per_eV_per_atom_in_ranges_from_the_fermi_level": {"−1.5 to 0 eV": 0.36, "−0.3 to 0 eV": 0.37, "0 to 0.3 eV": 0.42, "0 to 1.5 eV": 0.57}, "shares_at_the_fermi_level_percent": {"Sc 3d": 92, "N 2p": 2, "the rest": 5}, "states_at_the_fermi_level_per_eV_per_atom_of_its_element": {"Sc 3d": 0.72, "N 2p": 0.029}}, "ground_state": {"method": "r²SCAN", "program": "our DFT code", "energy_above_hull_meV_per_atom": 28, "magnetic_order": "none"}, "notes_on_the_results": {"notes": ["Within 1.5 eV of the Fermi level the density of states, per eV and atom and averaged over about 0.1 eV, is highest (1.02) at +0.75 eV. It stays above half of that from +0.38 to +1.03 eV. Within 1.5 eV of the Fermi level it is lowest (0.25) at −1.40 eV."]}, "run_times": {"this_property": ["Our DFT code, r²SCAN single point with density of states (13 atoms, 13×13×13 k-mesh, 24×24×24 k-mesh for the density of states): 74 s on 16 vCPUs (AMD EPYC)."]}}